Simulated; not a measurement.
{"formula": "TaGe", "space_group": "P2_13", "property": "Raman spectrum", "method": {"name": "harmonic modes at Γ, from force constants by perturbation theory in r²SCAN", "program": "The DFT code, with our own scripts for the modes and their symmetries", "known_error": "In our tests on 8 metals, half of 23 measured Raman lines were met within 2.1%, but three were 13 to 15% off."}, "notes": ["Only a few kinds of bond are examined in naming a mode's motion, so it may also stretch others.", "The lines' areas aren't calculated.", "The k-points can move a metal's low modes far: in our tests a denser mesh raised one by half in one metal, and made a large imaginary one real in another.", "The values leave out spin–orbit coupling."], "caution": "Some of these results are doubtful; see the notes after them.", "values": {"lines_allowed_by_symmetry": 9, "strongest_line_cm-1": null, "strongest_line_percent_of_area": null, "strongest_line_efficiency_1e-9_per_cm_per_sr": null, "total_efficiency_1e-9_per_cm_per_sr": null, "lines": [{"frequency_cm-1": 103, "symmetry": "E", "kinetic_energy_and_motion": "Ta 65%, Ge 35%"}, {"frequency_cm-1": 107, "symmetry": "T", "kinetic_energy_and_motion": "Ta 79%, Ge 21%"}, {"frequency_cm-1": 128, "symmetry": "T", "kinetic_energy_and_motion": "Ta 74%, Ge 26%"}, {"frequency_cm-1": 165, "symmetry": "A", "kinetic_energy_and_motion": "Ta 100%"}, {"frequency_cm-1": 180, "symmetry": "T", "kinetic_energy_and_motion": "Ge 67%, Ta 33%; stretches Ta–Ge"}, {"frequency_cm-1": 186, "symmetry": "E", "kinetic_energy_and_motion": "Ge 65%, Ta 35%; stretches Ta–Ge"}, {"frequency_cm-1": 202, "symmetry": "T", "kinetic_energy_and_motion": "Ge 76%, Ta 24%; stretches Ta–Ge"}, {"frequency_cm-1": 240, "symmetry": "A", "kinetic_energy_and_motion": "Ge 100%; stretches Ta–Ge"}, {"frequency_cm-1": 279, "symmetry": "T", "kinetic_energy_and_motion": "Ge 81%, Ta 19%; stretches Ta–Ge"}], "optical_modes_by_where_symmetry_allows_them": {"Raman": "2A + 2E", "Raman and infrared": "5T"}}, "structure": {"cell": {"a": 5.109}, "sites": [["Ta", "4a", 0.1108, 0.1108, 0.1108], ["Ge", "4a", 0.4032, 0.4032, 0.4032]], "relaxed_in": "r²SCAN", "starting_structure": "a calculated one from the Alexandria database"}, "ground_state": {"method": "r²SCAN", "program": "dft", "energy_above_hull_meV_per_atom": 18, "magnetic_order": "none"}, "notes_on_the_results": {"notes": ["In r²SCAN the crystal has no gap, so any laser would be in resonance.", "A separate calculation of its harmonic spectrum, by frozen waves, found no imaginary mode at its own wavevectors."]}, "run_times": {"this_property": ["r²SCAN DFPT Γ-point phonons with their ground state (8 atoms, 686 k-points): 3.1 min on 16 vCPUs (AMD EPYC)."]}}